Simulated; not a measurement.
{"formula": "Zr4TaRu5", "space_group": "P4/mmm", "property": "Mössbauer parameters", "of": {"nucleus": "99Ru"}, "method": {"name": "r²SCAN", "program": "dft", "known_error": "In our tests its isomer shifts missed 11 measured ones by 0.06 mm/s on average, of a range of 1.9."}, "notes": ["The parameters are for atoms at rest. Velocities are for the γ ray of 89.4 keV. The coupling is eQVzz, for the excited level's tabulated quadrupole moment Q of +231 mb (Stone, IAEA, INDC(NDS)-0833, 2021). A site's number counts its element's sites in the structure's order.", "The isomer shift is against Ru metal, from the density at the nucleus by a straight line that is fitted to the measured shifts of 11 sites. Four of those are complex ions, which we calculated in salts of our own choice. We haven't compared this nucleus's calculated couplings with measured ones.", "Spin–orbit coupling is left out, which can move the gradients at and beside Ta. In our tests it moved some heavy elements' by next to nothing, and Bi's in Bi₂Se₃ by over half."], "structure": {"cell": {"a": 3.236, "c": 16.208}, "sites": [["Zr", "2g", 0, 0, 0.1983], ["Zr", "2g", 0, 0, 0.3993], ["Ta", "1a", 0, 0, 0], ["Ru", "1d", 0.5, 0.5, 0.5], ["Ru", "2h", 0.5, 0.5, 0.0935], ["Ru", "2h", 0.5, 0.5, 0.2975]], "relaxed_in": "r²SCAN", "starting_structure": "a calculated one from the Alexandria database"}, "values": {"sites": {"Ru1": {"isomer_shift_mm_per_s": -0.04, "quadrupole_coupling_mm_per_s": 0.12, "Vzz_1e21_V_per_m2": 1.58, "asymmetry": 0, "Vzz_axis": "along c"}, "Ru2": {"isomer_shift_mm_per_s": -0.06, "quadrupole_coupling_mm_per_s": -0.23, "Vzz_1e21_V_per_m2": -3.0, "asymmetry": 0, "Vzz_axis": "along c (towards a neighbouring Ru)"}, "Ru3": {"isomer_shift_mm_per_s": -0.03, "quadrupole_coupling_mm_per_s": 0.16, "Vzz_1e21_V_per_m2": 2.01, "asymmetry": 0, "Vzz_axis": "along c"}}, "mean_isomer_shift_mm_per_s": -0.05}, "ground_state": {"method": "r²SCAN", "program": "dft", "energy_above_hull_meV_per_atom": 19, "magnetic_order": "none"}, "notes_on_the_results": {"notes": ["At Ru1, a coarser mesh of k-points changes the quadrupole coupling by 0.01 mm/s.", "By Löwdin's projections, Ru1's d orbitals hold 7.43 electrons, and dxy + dx²−y² − (dxz + dyz)/2 − dz² is 0.00, with z along the axis of Vzz; Ru2's d orbitals hold 7.39 electrons, and dxy + dx²−y² − (dxz + dyz)/2 − dz² is −0.02, with z along the axis of Vzz; Ru3's d orbitals hold 7.43 electrons, and dxy + dx²−y² − (dxz + dyz)/2 − dz² is 0.00, with z along the axis of Vzz. These counts move charge from anions to cations, so they compare only between sites with like neighbours, and to about 0.03 electron. A positive imbalance makes Vzz more positive, but uneven p orbitals, which aren't counted, often outweigh it."]}, "run_times": {"this_property": ["r²SCAN single point with electric field gradients, 2 runs (10 atoms): 12 s (2,352 k-points) and 12 s (1,176 k-points) on 16 vCPUs (AMD EPYC).", "r²SCAN single point (10 atoms, 484 k-points): 23 s on 4 vCPUs (AMD EPYC).", "Together these used 7.9 vCPU-minutes."]}}